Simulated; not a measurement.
{"case": "Ge in place of Si at the interface of Sc₃Si₅(11-20) on Si(001)", "method": "The results below are calculated by density functional theory, and not measured. Each follows the name of its functional. The learned potential PET-MAD relaxed 281 starting structures. From its lowest and undistorted sites, r²SCAN in our DFT code (PAW, 500 eV, Gaussian smearing of 0.1 eV) relaxed 21 to 0.02 eV/Å on a shifted 3×2 k-mesh, and gave the listed sites' values on 6×4. The slab has a dipole correction. Its two ends are held, at the distance that PET-MAD's relaxation or else the clean cell gave, unless r²SCAN's stress across it was over 0.3 GPa and so reset that. HSE06, also in our DFT code, ran on the whole cell at r²SCAN's structures. Its value is its difference from r²SCAN on 3×2, added to r²SCAN's. Taking that on 2×1 instead moves the energies and shifts that are given by up to 0.06 eV. For 5 of HSE06's sites our DFT code warned that a state with a gap or unpaired electrons might lie lower, which wasn't pursued. Band edges are the bulk crystal's in the same functional, placed in the cell by the potential at its atoms. For the lower density, only each region's lowest site, and any undistorted rival of a distorted one, were relaxed again by r²SCAN in a wider cell, with spin where they had it and values on 3×3. The meshes leave a change of under about 0.03 eV between the densities unresolved. A site has spin only where a moment is given. Nothing has spin–orbit coupling.", "check_against_measurements": "This method failed its check against measurements: r²SCAN missed 14 segregation and partition energies at silicides and germanides by 0.46 eV (root mean square), against 0.28 eV for guessing zero, though nearly all of those rest on one study each and about half weren't at equilibrium. Its shifts at the lowest site missed 22 measured changes in the effective barrier, mostly at unknown densities of dopant, by 0.26 eV, against 0.29 eV for guessing no change, and had the right sign for only 11 of the 15 that were 0.1 eV or more. No measurement tested the segregation energy from the semiconductor's interior, which site is lowest, the barriers themselves, or any value in HSE06 or at the lower density.", "numerical_checks": "In 24 cases at contacts, r²SCAN single points in VASP came within 0.08 eV of our DFT code's for one segregation energy each and any shift, and a finer k-mesh moved those by up to 0.04 eV. A longer search found no lower site for that energy but for a form of Se in Si that only a dense sheet can take. A slab thinner by a fifth moved four dopants' energies at one contact by up to 0.07 eV from the semiconductor's interior and 0.13 eV from the metal's.", "limits": "This is one ordered interface at 0 K, with one dopant atom in each cell. It has no steps, dislocations, vacancies, clusters or second phases, which can dominate a real sample, and nothing tests whether so much of the dopant would dissolve.", "interface": "Calculated figures here are r²SCAN's, unless another method is named. Sc₃Si₅ (AlB₂ type with ordered vacancies, space group P-62m, with a = 6.30 and c = 3.89 Å before straining) is laid with its (11-20) face on Si(001), and its [0 0 0 1] direction along the semiconductor's [1 −1 0]. The semiconductor has r²SCAN's own lattice, and the contact is strained to fit it, by −0.9% along that direction and +5.8% across it. That leaves it under a mean tension of 2.7 GPa, which a relaxed film lacks. That stress lowers a dopant's energy inside the contact by about 0.08 eV for each 5 Å³ that it adds, and does the opposite for one that shrinks the crystal. This orientation was picked because it fits a small cell, and needn't be the one in which a real film grows. The Si ends in a plane of 6 Si, with 1 bond between those atoms. The next plane has 4 Si, and the one over it 6 Sc. The bonds from the semiconductor to the contact, up to 1.2 times the sum of the covalent radii, are 12 Si–Sc of 2.97 to 3.13 Å and 8 Si–Si of 2.37 to 2.38 Å. The slab has 29 Å of the semiconductor under 17 Å of the contact. The contact's far face is held on the strained crystal's sites, and is bare. Hydrogen closes every bond of the semiconductor's far face. The learned potential PET-MAD searched over where each crystal ends and how the two lie, with single atoms of Sc and Si added or removed, and r²SCAN relaxed 10 of its lowest structures. The lowest of those was taken. Short anneals with that potential then found no lower arrangement of the same atoms. The search may have missed a lower structure, and kept only abrupt ones, so any mixing or further reaction of the two crystals is left out. The structure wasn't compared with a measured one.", "definitions": "The segregation energy is that of the cell with Ge on the lowest site found at the interface, less that with it on the lowest found in one side's interior, both in place of Si. It is negative where the dopant prefers the interface, which reaches from about 3.6 Å under the boundary to 4.2 Å over it. The boundary is the height at which Si, below, meets Sc₃Si₅. The energies in sites count from that lowest site at the interface. Every cell is neutral and has one dopant, so in an interior too the dopants form a sheet. Its carriers can pass to the other side, 1 to 2 nm away, so that reference isn't a bulk crystal's at a set Fermi level. The shift is the doped cell's barrier for electrons less the clean cell's, from the electrostatic potential at the deep atoms of each side, so that it includes any band bending in the first 1 to 2 nm. The barrier for holes changes by as much the other way. A barrier lies between the Fermi level and a band edge of bulk Si, and is negative where the Fermi level is in that band. Ge was also tried in place of Sc or as an interstitial, with DFT only where the potential put that near the lowest. Sites that replace different atoms are compared at the chemical potentials that the crystals Si and Sc₃Si₅ set.", "dopant_density_in_1e14_per_cm2": 1.12, "segregation_energy_eV": {"from the interior of Si": {"r2SCAN": -0.22, "HSE06": -0.21}, "from the interior of Sc₃Si₅": {"r2SCAN": -0.16, "HSE06": -0.16}}, "electron_barrier_shift_eV": {"r2SCAN": 0.01, "HSE06": 0.02}, "lowest_site_at_the_interface": {"relaxed_in": "r2SCAN", "place": "the first atomic layer of Si", "sort": "in place of Si", "height_over_the_boundary_A": -0.5, "neighbours": "3 Si at 2.44 to 2.50 Å and 2 Sc at 2.98 Å", "replaces_atom": 129}, "partition_energy_eV": {"inside Sc₃Si₅ less inside Si": {"r2SCAN": -0.05, "HSE06": -0.05}}, "barriers_eV": {"r2SCAN": {"clean": {"for electrons": 0.06, "for holes": 0.71}, "doped": {"for electrons": 0.07, "for holes": 0.7}}, "HSE06": {"clean": {"for electrons": 0.14, "for holes": 1.01}, "doped": {"for electrons": 0.16, "for holes": 0.99}}}, "at_a_lower_density_in_r2SCAN": {"dopant_density_in_1e14_per_cm2": 0.56, "segregation_energy_eV": {"from the interior of Si": -0.22, "from the interior of Sc₃Si₅": -0.16}, "electron_barrier_shift_eV": 0.01, "neighbours_at_the_interface": "3 Si at 2.44 to 2.50 Å and 2 Sc at 2.98 to 2.99 Å"}, "sites": [{"relaxed_in": "r2SCAN", "place": "the interior of Si", "sort": "in place of Si", "height_over_the_boundary_A": -15.6, "neighbours": "4 Si at 2.39 Å", "replaces_atom": 63, "counts_as_the_interface": false, "energy_eV": {"r2SCAN": 0.22, "HSE06": 0.21}}, {"relaxed_in": "r2SCAN", "place": "the seventh atomic layer of Si", "sort": "in place of Si", "height_over_the_boundary_A": -8.8, "neighbours": "4 Si at 2.40 Å", "replaces_atom": 101, "counts_as_the_interface": false, "energy_eV": {"r2SCAN": 0.21}}, {"relaxed_in": "r2SCAN", "place": "the third atomic layer of Si", "sort": "in place of Si", "height_over_the_boundary_A": -3.3, "neighbours": "4 Si at 2.39 to 2.43 Å", "replaces_atom": 145, "counts_as_the_interface": true, "energy_eV": {"r2SCAN": 0.19, "HSE06": 0.18}, "electron_barrier_shift_eV": {"r2SCAN": 0.0, "HSE06": 0.01}}, {"relaxed_in": "r2SCAN", "place": "the first atomic layer of Si", "sort": "in place of Si", "height_over_the_boundary_A": -0.5, "neighbours": "3 Si at 2.44 to 2.50 Å and 2 Sc at 2.98 Å", "replaces_atom": 129, "counts_as_the_interface": true, "energy_eV": {"r2SCAN": 0.0, "HSE06": 0.0}, "electron_barrier_shift_eV": {"r2SCAN": 0.01, "HSE06": 0.02}}, {"relaxed_in": "r2SCAN", "place": "the first atomic layer of Sc₃Si₅", "sort": "in place of Si", "height_over_the_boundary_A": 0.8, "neighbours": "2 Si at 2.45 Å and 4 Sc at 2.89 Å", "replaces_atom": 137, "largest_move_of_another_atom_A": 0.8, "counts_as_the_interface": true, "energy_eV": {"r2SCAN": 0.03, "HSE06": -0.01}, "electron_barrier_shift_eV": {"r2SCAN": 0.1, "HSE06": 0.14}}, {"relaxed_in": "r2SCAN", "place": "the first atomic layer of Sc₃Si₅", "sort": "in place of Si", "height_over_the_boundary_A": 0.9, "neighbours": "2 Si at 2.45 Å and 4 Sc at 2.88 to 2.89 Å", "replaces_atom": 141, "largest_move_of_another_atom_A": 0.8, "counts_as_the_interface": true, "energy_eV": {"r2SCAN": 0.06}, "electron_barrier_shift_eV": {"r2SCAN": 0.09}}, {"relaxed_in": "r2SCAN", "place": "the third atomic layer of Sc₃Si₅", "sort": "in place of Si", "height_over_the_boundary_A": 3.4, "neighbours": "2 Si at 2.39 to 2.50 Å and 4 Sc at 2.75 to 2.84 Å", "replaces_atom": 152, "moved_off_that_site_A": 0.8, "largest_move_of_another_atom_A": 0.7, "counts_as_the_interface": true, "energy_eV": {"r2SCAN": 0.19}, "electron_barrier_shift_eV": {"r2SCAN": 0.08}}, {"relaxed_in": "r2SCAN", "place": "the interior of Sc₃Si₅", "sort": "in place of Si", "height_over_the_boundary_A": 8.5, "neighbours": "4 Si at 2.50 to 3.00 Å and 6 Sc at 2.89 to 3.09 Å", "replaces_atom": 214, "counts_as_the_interface": false, "energy_eV": {"r2SCAN": 0.17}}, {"relaxed_in": "r2SCAN", "place": "the interior of Sc₃Si₅", "sort": "in place of Si", "height_over_the_boundary_A": 9.2, "neighbours": "4 Si at 2.44 to 3.08 Å and 6 Sc at 2.82 to 3.20 Å", "replaces_atom": 213, "counts_as_the_interface": false, "energy_eV": {"r2SCAN": 0.16, "HSE06": 0.16}}], "change_in_an_electrons_potential_energy": {"about": "In r²SCAN, with the dopant on that lowest site: the median over the other atoms in slices of 4 Å, against the deep atoms of Si.", "height_over_the_boundary_A": [-29, -27, -22, -18, -14, -10, -6, -2, 2, 6, 10, 14, 17], "eV": [0.0, 0.0, 0.0, 0.0, 0.0, 0.0, 0.0, 0.0, -0.01, -0.01, -0.01, -0.01, -0.01]}, "structures": {"about": "Cartesian positions in Å, both relaxed in r²SCAN. The doped one has the lowest site at the interface, and began from PET-MAD's relaxed structure. Atoms count from 1.", "cell": [[7.6993, 0.0, 0.0], [0.0, 11.5489, 0.0], [0.0, 0.0, 61.4403]], "boundary_z": 37.01, "held_atoms": [1, 2, 9, 10, 17, 18, 25, 26, 33, 34, 41, 42, 49, 50, 51, 52, 53, 54, 55, 56, 57, 58, 59, 60, 203, 204, 205, 206, 207, 208, 231, 232, 233, 234, 235, 236], "clean": ["Si 1.612 9.623 7.817", "Si 1.960 11.547 9.103", "Si 3.880 7.698 10.462", "Si 3.843 9.622 11.823", "Si 5.769 5.773 13.184", "Si 5.771 7.698 14.546", "Si 7.696 3.849 15.907", "Si 7.696 5.773 17.268", "Si 1.611 1.923 7.817", "Si 1.960 3.848 9.103", "Si 3.880 11.547 10.463", "Si 3.843 1.923 11.823", "Si 5.768 9.623 13.184", "Si 5.771 11.548 14.545", "Si 7.696 7.698 15.907", "Si 7.696 9.623 17.268", "Si 1.612 5.772 7.815", "Si 1.960 7.697 9.101", "Si 3.880 3.848 10.462", "Si 3.844 5.773 11.822", "Si 5.768 1.924 13.184", "Si 5.771 3.849 14.545", "Si 7.696 11.548 15.907", "Si 7.696 1.924 17.268", "Si 5.461 9.623 7.817", "Si 5.809 11.547 9.104", "Si 0.031 7.698 10.462", "Si 7.694 9.623 11.823", "Si 1.919 5.773 13.184", "Si 1.922 7.698 14.546", "Si 3.846 3.849 15.907", "Si 3.847 5.773 17.270", "Si 5.461 1.923 7.818", "Si 5.810 3.848 9.103", "Si 0.031 11.548 10.463", "Si 7.693 1.924 11.823", "Si 1.919 9.623 13.184", "Si 1.922 11.548 14.546", "Si 3.846 7.698 15.908", "Si 3.847 9.623 17.269", "Si 5.461 5.773 7.819", "Si 5.810 7.699 9.102", "Si 0.031 3.848 10.463", "Si 7.693 5.774 11.823", "Si 1.919 1.924 13.184", "Si 1.922 3.849 14.545", "Si 3.846 11.548 15.908", "Si 3.847 1.924 17.270", "H 0.139 9.620 7.616", "H 2.179 9.625 6.444", "H 0.138 1.923 7.613", "H 2.178 1.923 6.444", "H 0.140 5.771 7.607", "H 2.183 5.771 6.444", "H 6.030 9.625 6.444", "H 3.989 9.624 7.611", "H 3.988 1.925 7.616", "H 6.027 1.922 6.444", "H 6.025 5.771 6.445", "H 3.988 5.775 7.619", "Si 1.921 1.924 18.631", "Si 1.921 3.849 19.993", "Si 3.847 11.548 21.353", "Si 3.847 1.924 22.714", "Si 5.771 9.623 24.077", "Si 5.768 11.547 25.440", "Si 7.697 7.697 26.792", "Si 7.697 9.624 28.146", "Si 1.915 5.775 29.522", "Si 1.898 7.696 30.891", "Si 3.847 3.857 32.232", "Si 1.921 5.773 18.631", "Si 1.922 7.698 19.992", "Si 3.847 3.849 21.352", "Si 3.847 5.773 22.714", "Si 5.769 1.923 24.079", "Si 5.769 3.849 25.440", "Si 7.697 0.002 26.793", "Si 7.697 1.924 28.158", "Si 1.897 9.624 29.532", "Si 1.901 0.002 30.892", "Si 3.847 7.711 32.206", "Si 1.921 9.623 18.631", "Si 1.921 11.548 19.992", "Si 3.847 7.698 21.353", "Si 3.847 9.624 22.714", "Si 5.769 5.774 24.079", "Si 5.767 7.700 25.440", "Si 7.697 3.848 26.797", "Si 7.697 5.775 28.154", "Si 1.920 1.922 29.522", "Si 1.921 3.849 30.879", "Si 3.847 11.531 32.213", "Si 5.772 1.924 18.631", "Si 5.773 3.849 19.993", "Si 7.697 11.548 21.355", "Si 7.697 1.923 22.720", "Si 1.924 9.623 24.077", "Si 1.926 11.547 25.440", "Si 3.847 7.705 26.812", "Si 3.847 9.624 28.191", "Si 5.779 5.775 29.522", "Si 5.795 7.696 30.891", "Si 7.696 3.840 32.241", "Si 5.772 5.773 18.631", "Si 5.772 7.698 19.992", "Si 7.697 3.849 21.358", "Si 7.697 5.775 22.720", "Si 1.926 1.923 24.079", "Si 1.925 3.849 25.440", "Si 3.847 11.541 26.810", "Si 3.847 1.920 28.165", "Si 5.797 9.624 29.532", "Si 5.793 0.002 30.892", "Si 7.696 7.661 32.301", "Si 5.772 9.623 18.631", "Si 5.772 11.548 19.992", "Si 7.697 7.698 21.355", "Si 7.697 9.623 22.717", "Si 1.925 5.774 24.079", "Si 1.927 7.700 25.440", "Si 3.847 3.849 26.807", "Si 3.847 5.777 28.168", "Si 5.774 1.922 29.522", "Si 5.773 3.849 30.879", "Si 7.696 0.042 32.299", "Si 3.846 5.809 33.565", "Si 5.703 2.028 34.978", "Si 5.066 3.852 36.390", "Si 7.696 0.201 37.576", "Si 3.847 9.616 33.587", "Si 5.723 5.667 34.976", "Si 5.811 7.656 36.257", "Si 3.846 1.902 33.548", "Si 5.766 9.623 34.952", "Si 5.719 0.039 36.260", "Si 7.696 7.516 37.722", "Si 7.696 5.704 33.667", "Si 1.990 2.028 34.978", "Si 2.627 3.852 36.390", "Si 3.846 0.170 37.734", "Si 7.696 9.631 33.609", "Si 1.970 5.667 34.976", "Si 1.881 7.657 36.257", "Si 7.696 1.983 33.689", "Si 1.927 9.623 34.952", "Si 1.974 0.039 36.260", "Si 3.846 7.515 37.580", "Sc 5.730 5.645 38.665", "Sc 5.792 2.062 38.659", "Sc 5.774 9.625 38.505", "Si 7.696 8.463 40.031", "Si 7.696 11.102 39.849", "Si 7.696 3.878 39.493", "Si 7.696 1.880 40.725", "Si 7.696 5.928 40.666", "Sc 5.781 0.092 41.779", "Sc 5.760 7.609 41.782", "Sc 5.772 3.851 41.670", "Si 7.696 2.369 43.061", "Si 7.696 5.395 43.002", "Si 7.696 9.623 42.428", "Si 7.696 7.673 43.831", "Si 7.696 0.046 43.830", "Sc 1.963 5.645 38.665", "Sc 1.901 2.062 38.659", "Sc 1.918 9.625 38.506", "Si 3.846 8.142 39.850", "Si 3.846 10.765 40.042", "Si 3.846 3.824 39.543", "Si 3.846 1.756 40.666", "Si 3.846 5.828 40.740", "Sc 1.912 0.092 41.779", "Sc 1.932 7.609 41.782", "Sc 1.921 3.851 41.670", "Si 3.846 2.286 42.998", "Si 3.846 5.348 43.068", "Si 3.846 9.626 42.438", "Si 3.846 7.661 43.840", "Si 3.846 0.022 43.839", "Sc 5.782 5.914 44.964", "Sc 5.764 1.788 44.961", "Sc 5.775 9.625 44.739", "Si 7.696 8.082 46.165", "Si 7.696 11.174 46.166", "Si 7.696 3.846 45.509", "Si 7.696 1.919 46.977", "Si 7.696 5.784 46.978", "Sc 5.770 0.152 48.126", "Sc 5.772 7.549 48.126", "Sc 5.769 3.851 47.872", "Si 7.696 2.297 49.312", "Si 7.696 5.402 49.315", "Si 7.696 9.626 48.685", "Si 7.696 7.701 50.164", "Si 7.696 -0.001 50.164", "Sc 5.771 5.949 51.251", "Sc 5.772 1.751 51.251", "Sc 5.772 9.624 51.050", "Si 7.696 8.220 52.550", "Si 7.696 11.029 52.549", "Si 7.696 3.850 51.865", "Si 7.696 1.890 53.252", "Si 7.696 5.809 53.252", "Sc 5.771 0.134 54.376", "Sc 5.771 7.565 54.376", "Sc 5.771 3.849 54.126", "Si 7.696 9.624 54.940", "Sc 1.911 5.914 44.963", "Sc 1.928 1.788 44.961", "Sc 1.917 9.625 44.739", "Si 3.846 8.094 46.174", "Si 3.846 11.153 46.172", "Si 3.846 3.856 45.514", "Si 3.846 1.911 46.975", "Si 3.846 5.789 46.975", "Sc 1.922 0.152 48.126", "Sc 1.920 7.549 48.126", "Sc 1.924 3.851 47.872", "Si 3.846 2.293 49.312", "Si 3.847 5.407 49.311", "Si 3.846 9.624 48.685", "Si 3.846 7.702 50.164", "Si 3.846 -0.002 50.165", "Sc 1.922 5.949 51.251", "Sc 1.921 1.751 51.251", "Sc 1.921 9.624 51.050", "Si 3.847 8.220 52.549", "Si 3.847 11.027 52.550", "Si 3.847 3.849 51.864", "Si 3.846 1.890 53.252", "Si 3.846 5.809 53.252", "Sc 1.922 0.134 54.376", "Sc 1.922 7.565 54.376", "Sc 1.922 3.849 54.126", "Si 3.846 9.624 54.940"], "doped": ["Si 1.612 9.623 7.782", "Si 1.960 11.547 9.067", "Si 3.880 7.698 10.426", "Si 3.843 9.622 11.787", "Si 5.768 5.773 13.149", "Si 5.770 7.698 14.511", "Si 7.695 3.849 15.873", "Si 7.694 5.773 17.235", "Si 1.611 1.923 7.781", "Si 1.960 3.848 9.067", "Si 3.880 11.547 10.428", "Si 3.843 1.923 11.788", "Si 5.768 9.623 13.149", "Si 5.770 11.547 14.511", "Si 7.695 7.698 15.873", "Si 7.694 9.623 17.235", "Si 1.612 5.772 7.779", "Si 1.960 7.697 9.065", "Si 3.881 3.848 10.427", "Si 3.843 5.773 11.787", "Si 5.768 1.923 13.149", "Si 5.770 3.849 14.511", "Si 7.695 11.548 15.873", "Si 7.694 1.924 17.234", "Si 5.461 9.623 7.781", "Si 5.809 11.547 9.068", "Si 0.031 7.698 10.426", "Si 7.693 9.623 11.788", "Si 1.919 5.773 13.149", "Si 1.921 7.698 14.511", "Si 3.845 3.849 15.873", "Si 3.845 5.773 17.236", "Si 5.461 1.923 7.782", "Si 5.810 3.848 9.067", "Si 0.031 11.547 10.427", "Si 7.693 1.923 11.788", "Si 1.918 9.623 13.149", "Si 1.921 11.548 14.511", "Si 3.845 7.698 15.874", "Si 3.845 9.623 17.236", "Si 5.461 5.773 7.783", "Si 5.810 7.699 9.066", "Si 0.031 3.848 10.427", "Si 7.693 5.773 11.787", "Si 1.918 1.924 13.149", "Si 1.920 3.849 14.511", "Si 3.845 11.548 15.874", "Si 3.845 1.924 17.236", "H 0.139 9.620 7.580", "H 2.179 9.625 6.408", "H 0.138 1.923 7.577", "H 2.178 1.923 6.408", "H 0.140 5.771 7.571", "H 2.183 5.771 6.408", "H 6.030 9.625 6.408", "H 3.989 9.624 7.575", "H 3.988 1.925 7.580", "H 6.027 1.922 6.409", "H 6.025 5.771 6.409", "H 3.988 5.775 7.584", "Si 1.919 1.924 18.597", "Si 1.919 3.849 19.960", "Si 3.845 11.548 21.320", "Si 3.845 1.925 22.681", "Si 5.768 9.623 24.045", "Si 5.766 11.548 25.408", "Si 7.694 7.697 26.761", "Si 7.694 9.624 28.114", "Si 1.914 5.776 29.493", "Si 1.898 7.700 30.858", "Si 3.845 3.858 32.205", "Si 1.919 5.773 18.597", "Si 1.919 7.698 19.959", "Si 3.844 3.849 21.320", "Si 3.844 5.773 22.682", "Si 5.767 1.924 24.046", "Si 5.767 3.849 25.409", "Si 7.694 0.003 26.762", "Si 7.694 1.924 28.129", "Si 1.897 9.624 29.496", "Si 1.900 -0.001 30.859", "Si 3.843 7.714 32.179", "Si 1.919 9.623 18.597", "Si 1.919 11.548 19.959", "Si 3.845 7.698 21.321", "Si 3.845 9.624 22.682", "Si 5.766 5.774 24.047", "Si 5.765 7.699 25.408", "Si 7.694 3.849 26.768", "Si 7.694 5.775 28.125", "Si 1.918 1.922 29.493", "Si 1.919 3.849 30.850", "Si 3.843 11.529 32.184", "Si 5.770 1.924 18.597", "Si 5.771 3.849 19.960", "Si 7.694 11.549 21.323", "Si 7.695 1.924 22.687", "Si 1.921 9.624 24.045", "Si 1.923 11.547 25.409", "Si 3.845 7.704 26.780", "Si 3.846 9.624 28.156", "Si 5.776 5.776 29.494", "Si 5.792 7.698 30.863", "Si 7.695 3.840 32.214", "Si 5.770 5.773 18.598", "Si 5.770 7.698 19.960", "Si 7.694 3.849 21.325", "Si 7.694 5.775 22.687", "Si 1.923 1.924 24.047", "Si 1.922 3.849 25.410", "Si 3.845 11.542 26.778", "Si 3.845 1.921 28.135", "Si 5.793 9.624 29.501", "Si 5.790 0.001 30.864", "Si 7.697 7.668 32.268", "Si 5.770 9.623 18.598", "Si 5.770 11.548 19.959", "Si 7.694 7.698 21.323", "Si 7.694 9.623 22.685", "Si 1.923 5.774 24.047", "Si 1.924 7.700 25.409", "Si 3.845 3.850 26.776", "Si 3.845 5.777 28.138", "Si 5.772 1.922 29.494", "Si 5.771 3.849 30.851", "Si 7.697 0.037 32.266", "Si 3.843 5.811 33.537", "Si 5.707 2.005 34.935", "Ge 5.085 3.852 36.401", "Si 7.695 0.205 37.558", "Si 3.845 9.616 33.565", "Si 5.728 5.691 34.934", "Si 5.810 7.659 36.239", "Si 3.842 1.900 33.519", "Si 5.765 9.624 34.933", "Si 5.716 0.037 36.242", "Si 7.695 7.514 37.707", "Si 7.699 5.713 33.632", "Si 1.986 2.024 34.953", "Si 2.587 3.852 36.367", "Si 3.845 0.171 37.724", "Si 7.695 9.632 33.586", "Si 1.965 5.673 34.950", "Si 1.880 7.657 36.240", "Si 7.699 1.975 33.654", "Si 1.926 9.624 34.932", "Si 1.974 0.039 36.243", "Si 3.845 7.514 37.564", "Sc 5.727 5.658 38.679", "Sc 5.792 2.048 38.671", "Sc 5.774 9.625 38.493", "Si 7.695 8.465 40.020", "Si 7.695 11.110 39.831", "Si 7.693 3.879 39.494", "Si 7.698 1.881 40.726", "Si 7.698 5.931 40.663", "Sc 5.781 0.089 41.773", "Sc 5.760 7.612 41.775", "Sc 5.772 3.851 41.671", "Si 7.696 2.368 43.062", "Si 7.696 5.400 43.000", "Si 7.695 9.623 42.422", "Si 7.696 7.676 43.827", "Si 7.696 0.045 43.826", "Sc 1.963 5.639 38.660", "Sc 1.899 2.066 38.655", "Sc 1.919 9.625 38.492", "Si 3.847 8.134 39.835", "Si 3.847 10.755 40.036", "Si 3.847 3.823 39.549", "Si 3.843 1.752 40.666", "Si 3.843 5.828 40.744", "Sc 1.911 0.087 41.772", "Sc 1.932 7.615 41.775", "Sc 1.919 3.851 41.670", "Si 3.845 2.285 42.997", "Si 3.845 5.343 43.071", "Si 3.846 9.626 42.435", "Si 3.846 7.660 43.835", "Si 3.846 0.021 43.834", "Sc 5.781 5.915 44.961", "Sc 5.763 1.787 44.958", "Sc 5.774 9.625 44.734", "Si 7.695 8.084 46.163", "Si 7.695 11.172 46.162", "Si 7.696 3.846 45.508", "Si 7.695 1.918 46.974", "Si 7.695 5.785 46.976", "Sc 5.770 0.151 48.124", "Sc 5.772 7.550 48.124", "Sc 5.769 3.851 47.870", "Si 7.696 2.297 49.310", "Si 7.696 5.403 49.312", "Si 7.696 9.625 48.684", "Si 7.696 7.701 50.163", "Si 7.696 -0.001 50.162", "Sc 5.771 5.949 51.250", "Sc 5.772 1.751 51.250", "Sc 5.772 9.624 51.050", "Si 7.696 8.220 52.549", "Si 7.696 11.030 52.548", "Si 7.696 3.850 51.864", "Si 7.696 1.890 53.252", "Si 7.696 5.809 53.252", "Sc 5.771 0.134 54.376", "Sc 5.771 7.565 54.376", "Sc 5.771 3.849 54.126", "Si 7.696 9.624 54.940", "Sc 1.910 5.916 44.962", "Sc 1.928 1.787 44.959", "Sc 1.918 9.625 44.736", "Si 3.846 8.094 46.169", "Si 3.846 11.153 46.168", "Si 3.846 3.856 45.512", "Si 3.846 1.911 46.973", "Si 3.846 5.789 46.973", "Sc 1.922 0.151 48.124", "Sc 1.920 7.550 48.124", "Sc 1.923 3.851 47.869", "Si 3.846 2.293 49.310", "Si 3.846 5.407 49.309", "Si 3.846 9.624 48.684", "Si 3.846 7.702 50.163", "Si 3.846 -0.002 50.163", "Sc 1.922 5.949 51.250", "Sc 1.921 1.751 51.250", "Sc 1.921 9.624 51.050", "Si 3.846 8.219 52.548", "Si 3.846 11.028 52.549", "Si 3.846 3.849 51.864", "Si 3.847 1.890 53.252", "Si 3.847 5.809 53.252", "Sc 1.922 0.134 54.376", "Sc 1.922 7.565 54.376", "Sc 1.922 3.849 54.126", "Si 3.847 9.624 54.940"]}, "run_times": ["r²SCAN relaxation in our DFT code, 28 runs (236 to 237 atoms): 255 to 820 s each on 16 vCPUs (AMD EPYC).", "search of the dopant's sites with the learned potential PET-MAD (236 atoms): 708 s on 16 vCPUs (Intel Xeon).", "r²SCAN single point in our DFT code, 17 runs (2 to 236 atoms): 3 to 722 s each on 16 vCPUs (AMD EPYC).", "r²SCAN single point in our DFT code, 11 runs (236 to 472 atoms): 342 to 907 s each on 32 vCPUs (AMD EPYC).", "HSE06 single point in our DFT code, 11 runs (236 atoms): 116 to 412 s each on 32 vCPUs (AMD EPYC).", "HSE06 single point in our DFT code (236 atoms): 242 s on 16 vCPUs (AMD EPYC).", "r²SCAN relaxation in our DFT code, 5 runs (472 atoms): 457 to 1,100 s each on 32 vCPUs (AMD EPYC).", "run in our DFT code that needed a larger machine, 2 runs (472 atoms): 684 to 772 s each on 32 vCPUs (AMD EPYC).", "r²SCAN single point in our DFT code, 2 runs (472 atoms): 359 to 739 s each on 60 vCPUs (Intel Xeon).", "r²SCAN band edges of a bulk crystal in our DFT code, 2 runs (2 atoms): 5 s each on 16 vCPUs (AMD EPYC).", "HSE06 band edges of a bulk crystal in our DFT code (2 atoms): 7 s on 16 vCPUs (AMD EPYC)."]}